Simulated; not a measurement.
{"series": "Ions by the loss of Cp from RuCpX, in the gas", "what_changes": "the ligand X", "about": "These values are gathered from the members' own records, and the series may have further members that aren't given here. A pair of members is compared in the methods that have both. The methods disagree on it if two put it in opposite orders, each by more than any stated margin, and it's otherwise too close to tell if one is within that margin. Signs are counted likewise. A percentage is null where the mean size is within the margin. Agreement between methods doesn't show that they're right.", "quantities": [{"quantity": "the threshold at 0 K of dissociative attachment, with the electron on what is lost, in eV", "methods_and_checks": ["A threshold is the least energy that an electron has to bring for the parts at rest, with no barrier or resonance calculated, and a negative one means that the step gives out energy. Single points in PySCF, in a triple-zeta basis with diffuse functions (quadruple zeta for CCSD(T)), on ωB97X-D3(BJ) structures, with a shared spin–orbit shift and, unless the value is vertical, zero-point energy. A member may never have been made. Each ion has the lowest form that any start reached. Other isomers weren't searched for, and may lie lower. Thresholds of attachment aren't checked against measurements."], "members": [{"member": "e⁻ + RuCp2 → RuCp + Cp⁻ (X = Cp)", "note": "ωB97M-V is 0.39 eV from CCSD(T) for this value, so the main value is unsure.", "ωB97M-V": 4.07, "PBE0-D3(BJ)": 4.12, "r²SCAN-D4": 4.17, "B2GP-PLYP-D3(BJ)": 4.46, "CCSD(T)": 4.46}, {"member": "e⁻ + RuCp(dmpd) → Ru(dmpd) + Cp⁻ (X = dmpd, 2,4-dimethylpentadienyl)", "ωB97M-V": 3.56, "PBE0-D3(BJ)": 3.52, "r²SCAN-D4": 3.52, "B2GP-PLYP-D3(BJ)": 3.9}, {"member": "e⁻ + RuCp(allyl) → Ru(allyl) + Cp⁻ (X = allyl, allyl)", "ωB97M-V": 2.55, "PBE0-D3(BJ)": 2.55, "r²SCAN-D4": 2.63, "B2GP-PLYP-D3(BJ)": 2.82}, {"member": "e⁻ + RuCpH → RuH + Cp⁻ (X = H)", "ωB97M-V": 1.97, "PBE0-D3(BJ)": 1.87, "r²SCAN-D4": 1.97, "B2GP-PLYP-D3(BJ)": 2.24, "CCSD(T)": 2.27}, {"member": "e⁻ + RuCpMe → RuMe + Cp⁻ (X = Me)", "note": "ωB97M-V is 0.36 eV from CCSD(T) for this value, so the main value is unsure.", "ωB97M-V": 2.08, "PBE0-D3(BJ)": 2.0, "r²SCAN-D4": 2.1, "B2GP-PLYP-D3(BJ)": 2.34, "CCSD(T)": 2.43}, {"member": "e⁻ + RuCpEt → RuEt + Cp⁻ (X = Et)", "note": "RuCpEt has 1 further Ru–C contact at a bonding distance (2.30 Å) and 1 further Ru–H contact at a bonding distance (1.82 Å). ωB97M-V is 0.35 eV from CCSD(T) for this value, so the main value is unsure. CCSD(T) is unsure, since its triples move it by 0.65 eV for this value. Its own record has more doubts.", "ωB97M-V": 2.44, "PBE0-D3(BJ)": 2.34, "r²SCAN-D4": 2.42, "B2GP-PLYP-D3(BJ)": 2.7, "CCSD(T)": 2.79}, {"member": "e⁻ + RuCpCl → RuCl + Cp⁻ (X = Cl)", "note": "ωB97M-V is 0.59 eV from CCSD(T) for this value, so the main value is unsure. CCSD(T) is unsure, since its triples move it by 0.66 eV for this value.", "ωB97M-V": 2.45, "PBE0-D3(BJ)": 2.54, "r²SCAN-D4": 2.76, "B2GP-PLYP-D3(BJ)": 2.93, "CCSD(T)": 3.03}], "agreement": {"margin": 0.05, "all methods": {"on_each_member's_sign": {"agree": 7, "disagree": 0}, "on_each_pair's_order": {"agree": 19, "disagree": 1, "too_close_to_tell": 1}}, "PBE0-D3(BJ) against ωB97M-V": {"on_each_member's_sign": {"agree": 7, "disagree": 0}, "on_each_pair's_order": {"agree": 19, "disagree": 0, "too_close_to_tell": 2}, "mean_difference": -0.0257, "mean_absolute_difference_as_percent_of_the_mean_size": 2.4, "mean_absolute_difference_in_changes_between_members_as_percent_of_their_mean_size": 10.1}, "r²SCAN-D4 against ωB97M-V": {"on_each_member's_sign": {"agree": 7, "disagree": 0}, "on_each_pair's_order": {"agree": 19, "disagree": 1, "too_close_to_tell": 1}, "mean_difference": 0.0643, "mean_absolute_difference_as_percent_of_the_mean_size": 3.0, "mean_absolute_difference_in_changes_between_members_as_percent_of_their_mean_size": 14.6}, "B2GP-PLYP-D3(BJ) against ωB97M-V": {"on_each_member's_sign": {"agree": 7, "disagree": 0}, "on_each_pair's_order": {"agree": 19, "disagree": 1, "too_close_to_tell": 1}, "mean_difference": 0.324, "mean_absolute_difference_as_percent_of_the_mean_size": 11.9, "mean_absolute_difference_in_changes_between_members_as_percent_of_their_mean_size": 10.6}, "CCSD(T) against ωB97M-V": {"on_each_member's_sign": {"agree": 5, "disagree": 0}, "on_each_pair's_order": {"agree": 9, "disagree": 0, "too_close_to_tell": 1}, "mean_difference": 0.394, "mean_absolute_difference_as_percent_of_the_mean_size": 15.1, "mean_absolute_difference_in_changes_between_members_as_percent_of_their_mean_size": 13.1}}}, {"quantity": "the threshold at 0 K of dissociative ionisation, in eV", "methods_and_checks": ["A threshold is the least energy that an electron has to bring for the parts at rest, with no barrier or resonance calculated, and a negative one means that the step gives out energy. Single points in PySCF, in a triple-zeta basis with diffuse functions (quadruple zeta for CCSD(T)), on ωB97X-D3(BJ) structures, with a shared spin–orbit shift and, unless the value is vertical, zero-point energy. A member may never have been made. Each ion has the lowest form that any start reached. Other isomers weren't searched for, and may lie lower. The check that follows covers only the members that are marked as within it. On 16 measured thresholds of dissociative ionisation (of halomethanes, three hydrides and three carbonyls), ωB97M-V is off by a mean of 0.25 eV (2.1%), which passes the limit of 3% that was set beforehand, as do its trends."], "members": [{"member": "e⁻ + RuCp2 → RuCp⁺ + Cp + 2 e⁻ (X = Cp)", "ωB97M-V": 11.59, "PBE0-D3(BJ)": 11.59, "r²SCAN-D4": 11.59, "B2GP-PLYP-D3(BJ)": 11.89, "CCSD(T)": 11.92}, {"member": "e⁻ + RuCp(dmpd) → Ru(dmpd)⁺ + Cp + 2 e⁻ (X = dmpd, 2,4-dimethylpentadienyl)", "ωB97M-V": 10.94, "PBE0-D3(BJ)": 10.8, "r²SCAN-D4": 10.75, "B2GP-PLYP-D3(BJ)": 11.19}, {"member": "e⁻ + RuCp(allyl) → Ru(allyl)⁺ + Cp + 2 e⁻ (X = allyl, allyl)", "ωB97M-V": 10.83, "PBE0-D3(BJ)": 10.77, "r²SCAN-D4": 10.84, "B2GP-PLYP-D3(BJ)": 11.29}, {"member": "e⁻ + RuCpH → RuH⁺ + Cp + 2 e⁻ (X = H)", "note": "The methods disagree on the spin of RuH⁺: the triplet is lower in ωB97M-V, by up to 0.20 eV. The relaxed RuH⁺ is taken as the quintet in every method. CCSD(T) is unsure, since its triples move it by 0.87 eV for this value.", "ωB97M-V": 11.98, "PBE0-D3(BJ)": 11.87, "r²SCAN-D4": 11.99, "B2GP-PLYP-D3(BJ)": 12.27, "CCSD(T)": 12.23}, {"member": "e⁻ + RuCpMe → RuMe⁺ + Cp + 2 e⁻ (X = Me)", "note": "CCSD(T) is unsure, since its triples move it by 0.86 eV for this value. The triplet of RuMe⁺ lies too close to its quintet to be sure of its spin.", "ωB97M-V": 11.36, "PBE0-D3(BJ)": 11.19, "r²SCAN-D4": 11.25, "B2GP-PLYP-D3(BJ)": 11.62, "CCSD(T)": 11.67}, {"member": "e⁻ + RuCpEt → RuEt⁺ (rearranged) + Cp + 2 e⁻ (X = Et)", "note": "RuCpEt has 1 further Ru–C contact at a bonding distance (2.30 Å) and 1 further Ru–H contact at a bonding distance (1.82 Å). RuEt⁺ has 1 new Ru–C contact at a bonding distance (2.28 Å) and 1 new Ru–H contact at a bonding distance (1.75 Å). So this value isn't comparable with an intact ion's. ωB97M-V is 0.55 eV from CCSD(T) for this value, so the main value is unsure. CCSD(T) is unsure, since its triples move it by 0.75 eV for this value.", "ωB97M-V": 10.75, "PBE0-D3(BJ)": 10.77, "r²SCAN-D4": 10.86, "B2GP-PLYP-D3(BJ)": 11.26, "CCSD(T)": 11.3}, {"member": "e⁻ + RuCpCl → RuCl⁺ + Cp + 2 e⁻ (X = Cl)", "note": "ωB97M-V is 0.43 eV from CCSD(T) for this value, so the main value is unsure. CCSD(T) is unsure, since its triples move it by 0.75 eV for this value.", "ωB97M-V": 12.53, "PBE0-D3(BJ)": 12.42, "r²SCAN-D4": 12.5, "B2GP-PLYP-D3(BJ)": 12.95, "CCSD(T)": 12.96}], "agreement": {"margin": 0.05, "all methods": {"on_each_member's_sign": {"agree": 7, "disagree": 0}, "on_each_pair's_order": {"agree": 18, "disagree": 2, "too_close_to_tell": 1}}, "PBE0-D3(BJ) against ωB97M-V": {"on_each_member's_sign": {"agree": 7, "disagree": 0}, "on_each_pair's_order": {"agree": 18, "disagree": 0, "too_close_to_tell": 3}, "mean_difference": -0.0814, "mean_absolute_difference_as_percent_of_the_mean_size": 0.8, "mean_absolute_difference_in_changes_between_members_as_percent_of_their_mean_size": 10.9}, "r²SCAN-D4 against ωB97M-V": {"on_each_member's_sign": {"agree": 7, "disagree": 0}, "on_each_pair's_order": {"agree": 18, "disagree": 2, "too_close_to_tell": 1}, "mean_difference": -0.0286, "mean_absolute_difference_as_percent_of_the_mean_size": 0.6, "mean_absolute_difference_in_changes_between_members_as_percent_of_their_mean_size": 14.2}, "B2GP-PLYP-D3(BJ) against ωB97M-V": {"on_each_member's_sign": {"agree": 7, "disagree": 0}, "on_each_pair's_order": {"agree": 18, "disagree": 2, "too_close_to_tell": 1}, "mean_difference": 0.356, "mean_absolute_difference_as_percent_of_the_mean_size": 3.1, "mean_absolute_difference_in_changes_between_members_as_percent_of_their_mean_size": 15.8}, "CCSD(T) against ωB97M-V": {"on_each_member's_sign": {"agree": 5, "disagree": 0}, "on_each_pair's_order": {"agree": 10, "disagree": 0}, "mean_difference": 0.374, "mean_absolute_difference_as_percent_of_the_mean_size": 3.2, "mean_absolute_difference_in_changes_between_members_as_percent_of_their_mean_size": 17.2}}}, {"quantity": "the threshold at 0 K of dissociative attachment, with the electron on what remains, in eV", "methods_and_checks": ["A threshold is the least energy that an electron has to bring for the parts at rest, with no barrier or resonance calculated, and a negative one means that the step gives out energy. Single points in PySCF, in a triple-zeta basis with diffuse functions (quadruple zeta for CCSD(T)), on ωB97X-D3(BJ) structures, with a shared spin–orbit shift and, unless the value is vertical, zero-point energy. A member may never have been made. Each ion has the lowest form that any start reached. Other isomers weren't searched for, and may lie lower. Thresholds of attachment aren't checked against measurements."], "members": [{"member": "e⁻ + RuCp2 → RuCp⁻ + Cp (X = Cp)", "note": "The methods disagree on the spin of RuCp⁻: in CCSD(T) the triplet, at the neutral's structure, is 0.06 eV below the relaxed quintet that is given, in electronic energy. The methods disagree on the spin of RuCp⁻: the triplet is lower in B2GP-PLYP-D3(BJ), by up to 0.09 eV. The relaxed RuCp⁻ is taken as the quintet in every method. ωB97M-V is 0.35 eV from CCSD(T) for this value, so the main value is unsure. Its own record has more doubts.", "ωB97M-V": 5.37, "PBE0-D3(BJ)": 5.3, "r²SCAN-D4": 5.16, "B2GP-PLYP-D3(BJ)": 5.9, "CCSD(T)": 5.73}, {"member": "e⁻ + RuCp(dmpd) → Ru(dmpd)⁻ + Cp (X = dmpd, 2,4-dimethylpentadienyl)", "ωB97M-V": 4.87, "PBE0-D3(BJ)": 4.68, "r²SCAN-D4": 4.49, "B2GP-PLYP-D3(BJ)": 5.12}, {"member": "e⁻ + RuCp(allyl) → Ru(allyl)⁻ + Cp (X = allyl, allyl)", "note": "The triplet of Ru(allyl)⁻ lies too close to its singlet to be sure of its spin. In ωB97M-V, Ru(allyl)⁻ is a mixture of spins (⟨S²⟩ is 0.88, against 0.00 for a pure singlet), and no energy is corrected for that. Its own record has more doubts.", "ωB97M-V": 4.06, "PBE0-D3(BJ)": 3.91, "r²SCAN-D4": 3.83, "B2GP-PLYP-D3(BJ)": 4.32}, {"member": "e⁻ + RuCpH → RuH⁻ + Cp (X = H)", "note": "In ωB97M-V, RuH⁻ is a mixture of spins (⟨S²⟩ is 2.32, against 2.00 for a pure triplet), and no energy is corrected for that.", "ωB97M-V": 3.09, "PBE0-D3(BJ)": 3.0, "r²SCAN-D4": 2.95, "B2GP-PLYP-D3(BJ)": 3.56, "CCSD(T)": 3.34}, {"member": "e⁻ + RuCpMe → RuMe⁻ + Cp (X = Me)", "note": "In ωB97M-V, RuMe⁻ is a mixture of spins (⟨S²⟩ is 2.24, against 2.00 for a pure triplet), and no energy is corrected for that.", "ωB97M-V": 3.16, "PBE0-D3(BJ)": 3.09, "r²SCAN-D4": 3.01, "B2GP-PLYP-D3(BJ)": 3.59, "CCSD(T)": 3.41}, {"member": "e⁻ + RuCpEt → RuEt⁻ + Cp (X = Et)", "note": "RuCpEt has 1 further Ru–C contact at a bonding distance (2.30 Å) and 1 further Ru–H contact at a bonding distance (1.82 Å). In ωB97M-V, RuEt⁻ is a mixture of spins (⟨S²⟩ is 2.23, against 2.00 for a pure triplet), and no energy is corrected for that.", "ωB97M-V": 3.54, "PBE0-D3(BJ)": 3.46, "r²SCAN-D4": 3.38, "B2GP-PLYP-D3(BJ)": 3.98, "CCSD(T)": 3.78}, {"member": "e⁻ + RuCpCl → RuCl⁻ + Cp (X = Cl)", "note": "CCSD(T) is unsure, since its triples move it by 0.71 eV for this value.", "ωB97M-V": 2.99, "PBE0-D3(BJ)": 2.95, "r²SCAN-D4": 2.94, "B2GP-PLYP-D3(BJ)": 3.37, "CCSD(T)": 3.27}], "agreement": {"margin": 0.05, "all methods": {"on_each_member's_sign": {"agree": 7, "disagree": 0}, "on_each_pair's_order": {"agree": 19, "disagree": 0, "too_close_to_tell": 2}}, "PBE0-D3(BJ) against ωB97M-V": {"on_each_member's_sign": {"agree": 7, "disagree": 0}, "on_each_pair's_order": {"agree": 20, "disagree": 0, "too_close_to_tell": 1}, "mean_difference": -0.0986, "mean_absolute_difference_as_percent_of_the_mean_size": 2.5, "mean_absolute_difference_in_changes_between_members_as_percent_of_their_mean_size": 5.4}, "r²SCAN-D4 against ωB97M-V": {"on_each_member's_sign": {"agree": 7, "disagree": 0}, "on_each_pair's_order": {"agree": 20, "disagree": 0, "too_close_to_tell": 1}, "mean_difference": -0.189, "mean_absolute_difference_as_percent_of_the_mean_size": 4.9, "mean_absolute_difference_in_changes_between_members_as_percent_of_their_mean_size": 10.6}, "B2GP-PLYP-D3(BJ) against ωB97M-V": {"on_each_member's_sign": {"agree": 7, "disagree": 0}, "on_each_pair's_order": {"agree": 20, "disagree": 0, "too_close_to_tell": 1}, "mean_difference": 0.394, "mean_absolute_difference_as_percent_of_the_mean_size": 10.2, "mean_absolute_difference_in_changes_between_members_as_percent_of_their_mean_size": 11.4}, "CCSD(T) against ωB97M-V": {"on_each_member's_sign": {"agree": 5, "disagree": 0}, "on_each_pair's_order": {"agree": 10, "disagree": 0}, "mean_difference": 0.276, "mean_absolute_difference_as_percent_of_the_mean_size": 7.6, "mean_absolute_difference_in_changes_between_members_as_percent_of_their_mean_size": 5.2}}}]}